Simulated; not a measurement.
{"formula": "Sc2Co2Ni15", "space_group": "R-3m", "property": "plasma frequency and Fermi velocity", "method": {"name": "r²SCAN", "program": "The DFT code and BoltzTraP2 26.3.1", "known_error": "In our tests on 28 metals, its plasma frequencies missed the measured ones by 13% in the median and were mostly too high, most of all in the magnets Fe and FeSn, at 1.7 and 2.6 times the measured."}, "notes": ["BoltzTraP2 interpolated the bands from 2128 irreducible k-points. The sums over the Fermi surface are at 300 K, without spin–orbit coupling. The plasma frequency is Drude's, unscreened. All electrons are taken to have one mean free path λ, which isn't calculated. Correlations that make electrons heavier are left out.", "These are the figures of the magnetic order that is given, and can change much with that order.", "The remaining notes are on the crystal's structure and ground state.", "r²SCAN puts the magnetic metals Cr, Fe and Co too low in energy beside many of their compounds, so one that has been made can seem unstable, most of all where that element is among its competing phases.", "r²SCAN can give a metal moments that are too large, or that the real one lacks, and can choose the wrong order."], "structure": {"cell": {"a": 8.089, "c": 11.891}, "sites": [["Sc", "6c", 0, 0, 0.3389], ["Co", "6c", 0, 0, 0.0969], ["Ni", "9d", 0.5, 0, 0.5], ["Ni", "18f", 0.3023, 0, 0], ["Ni", "18h", 0.1657, 0.8343, 0.4886]], "relaxed_in": "r²SCAN", "starting_structure": "a calculated one from the Alexandria database"}, "values": {"plasma_frequency_eV": 3.33, "rms_fermi_velocity_1e5_m_per_s": 2.33, "resistivity_times_mean_free_path_1e-16_ohm_m2": 14.4, "lowest_plasma_frequency_eV": 3.29, "highest_plasma_frequency_eV": 3.41, "resistivity_times_mean_free_path_along_best_axis_1e-16_ohm_m2": 13.5, "resistivity_times_mean_free_path_along_worst_axis_1e-16_ohm_m2": 14.8, "spin_polarisation_of_current_percent": 59}, "ground_state": {"method": "r²SCAN", "program": "dft", "energy_above_hull_meV_per_atom": 46, "magnetic_order": "ferromagnetic"}, "notes_on_the_results": {"notes": ["The plasma frequency is 3.29 eV in the ab plane and 3.41 along c, with a root mean square of 3.33.", "The resistivity times λ is 14.8 × 10⁻¹⁶ Ω m² in the ab plane and 13.5 along c, with a harmonic mean of 14.4.", "The mean plasma frequency is 2.97 eV for the majority spin and 1.51 eV for the minority spin, which add in squares. In these sums the two spins have 0.15 and 0.78 states per eV and atom, with root-mean-square velocities of 5.15 and 1.15 × 10⁵ m/s. With one relaxation time, the current's spin polarisation is 59%, in favour of the majority spin."]}, "run_times": {"this_property": ["r²SCAN single point with band energies, 4 runs (19 atoms, 500 k-points, spin-polarised): from 1.7 min (bands at 50 k-points) to 2.9 min (bands at 181 k-points) on 4 vCPUs, summing to 9.6 min.", "r²SCAN single point with band energies, 20 runs (19 atoms, 500 k-points, spin-polarised): from 40 s (bands at 181 k-points) to 1.9 min (bands at 212 k-points) on 16 vCPUs (AMD EPYC), summing to 24 min.", "r²SCAN single point with band energies, 2 runs (19 atoms, 500 k-points, spin-polarised): 5 s (bands at 181 k-points) and 5 s (bands at 212 k-points) on one H100 GPU.", "BoltzTraP2, band interpolation and Boltzmann transport, 5 runs (19 atoms): from 10 s (25 bands, 50 irreducible k-points) to 62 s (27 bands, 2,128 irreducible k-points) on 4 vCPUs (AMD EPYC), summing to 2.0 min.", "Together these used 7.2 vCPU-hours and 10 s of an H100."]}}